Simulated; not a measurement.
{"formula": "Ga2GeTe", "space_group": "I-42d", "property": "point defect", "of": {"defect": "Ge on Te's site"}, "method": {"name": "HSE06 supercell at one k-point, with the atoms held where r²SCAN+rVV10 left them after a search in PBEsol, and corrected for its size", "program": "VASP 6.6.1, with our DFT code for the band gap and the permittivities, our DFT code for the step to the valence-band top, and pydefect 0.10.1 for the correction", "known_error": "This sort of defect wasn't checked systematically, but donors' levels deeper than 0.1 eV were 0.3 eV from measured ones on average, and anion vacancies' 0.5 eV. Any check of this hybrid's levels against measurement, here or in the notes, used r²SCAN's step from the supercell's highest filled level to the valence-band top. None was repeated with the hybrid's own step, which is used here. That step is calculated in our DFT code, and is taken to be the same in VASP."}, "notes": ["Charges from 0 to −2 were calculated, in a supercell of 48 atoms whose images lie 11.1 Å apart. There, at one mean-value k-point, away from Γ, VASP relaxed six defect structures with PBEsol, and then, with r²SCAN+rVV10, the best at each charge that the defect held. A relaxation stops, often at its first step in the second functional, once it is predicted to gain under 4 meV more in the first or 8 meV in the second, and that gain is counted. One that runs out of steps may have up to 50 meV left. The size correction (after Kumagai and Oba) uses a static permittivity of 15.7 to 16.3 by axis.", "Only the nearest neighbours are listed, so longer bonds may be left out.", "The remaining notes are on the crystal's structure and ground state.", "Without spin–orbit coupling, a narrow gap in r²SCAN+rVV10 of a compound of Sb, Te, Hg or Tl can be too wide as well as too narrow.", "With spin–orbit coupling a gap in r²SCAN+rVV10 is usually too narrow, so it needn't be nearer the real one than the gap without."], "caution": "Some of these results are doubtful; see the notes after them.", "structure": {"cell": {"a": 5.934, "c": 11.879}, "sites": [["Ga", "8d", 0.2056, 0.25, 0.125], ["Ge", "4a", 0, 0, 0], ["Te", "4b", 0, 0, 0.5]], "relaxed_in": "r²SCAN+rVV10", "starting_structure": "a calculated one from the Alexandria database"}, "values": {"host_band_gap_eV": 1.13, "stable_charges": [0, -1, -2], "further_charges_may_be_stable": true, "transition_levels": [{"charges": "0/-1", "above_valence_band_eV": null, "below_conduction_band_eV": null}, {"charges": "-1/-2", "above_valence_band_eV": null, "below_conduction_band_eV": null}]}, "ground_state": {"method": "r²SCAN+rVV10", "program": "our DFT code", "energy_above_hull_meV_per_atom": 0, "magnetic_order": "none"}, "notes_on_the_results": {"notes": ["VASP then ran HSE06 on three of the defect's structures and on the perfect cell, with the atoms held. Those are the states that were stable in r²SCAN or might become so, and the hybrid hasn't tested any other charge. The valence-band top is the perfect cell's highest level, moved by HSE06's own step from its k-point to the true top, and the gap of 1.1 eV is HSE06's by our DFT code. These values leave out spin–orbit coupling, which narrows the ground state's gap by 0.17 eV. The step from the perfect cell's highest filled level to the valence-band top is 0.43 eV, by two HSE06 runs in our DFT code on r²SCAN+rVV10's structures: the perfect supercell at its one k-point, and the crystal's own cell on a k-mesh. Having only one k-point shifts that level, usually downwards through the exact exchange, and counting the step from it cancels that error.", "A carrier is widely spread in the hybrid. In so small a cell its exchange with itself and the size correction then make its level too deep, so that isn't settled. In our tests such acceptors came out 0.15 to 0.35 eV deeper than measured.", "As the Fermi level rises through the gap, the defect's charge goes from 0 to −1, then −2. (0/−1) isn't settled, and came out 0.01 eV above the valence-band top and 1.12 eV below the conduction-band bottom. (−1/−2) isn't settled, and came out 0.25 eV above the valence-band top and 0.88 eV below the conduction-band bottom. No positive state was found to be stable in the gap.", "Counting from the valence-band top, the study from r²SCAN+rVV10's energies, in the same gap, has (0/−1) not settled; (−1/−2) at 0.13 eV.", "At a charge of −2, it has 4 Ga at 2.45 Å, where Te had 4 Ga at 2.73 Å. At a charge of −1, with one unpaired electron and 48% of the atoms' spin on three Ge and two Ga, it has 4 Ga at 2.45 to 2.49 Å, where Te had 4 Ga at 2.73 Å. At a charge of 0, it has 4 Ga at 2.45 to 2.54 Å, where Te had 4 Ga at 2.73 Å.", "At a charge of 0 and −1 a carrier has a wide orbital, which in so small a cell gains up to 0.10 eV too much by exchange with itself, so it may be bound that much less.", "No run was made at a positive charge, since the search stops where PBEsol shows no level of the defect's own for more holes, so such a state isn't ruled out."]}, "run_times": {"this_property": ["Our DFT code, r²SCAN single point, 2 runs (8 atoms): 12 s (75 k-points) and 16 s (200 k-points) on 4 vCPUs (Intel Xeon).", "Our DFT code, r²SCAN single point with band energies, 3 runs (8 atoms): from 6 s (5×5×5 k-mesh, bands at 4 k-points) to 23 s (147 k-points, bands at 3 k-points) on 4 vCPUs, summing to 51 s.", "Our DFT code, HSE06 single point with band energies (8 atoms, 75 k-points, bands at 3 k-points): 58 s on 16 vCPUs (AMD EPYC).", "Our DFT code, r²SCAN DFPT Γ-point phonons, permittivity and Born charges with their ground state (8 atoms, 200 k-points, further k-points of its own for the field's response): 3.3 min on 4 vCPUs (AMD EPYC 9R45).", "pydefect, finite-size charge corrections, 7 runs: 2 to 3 s each on 4 vCPUs (AMD EPYC), summing to 16 s.", "Our DFT code, HSE06 single point of the perfect supercell for the step to the valence-band top (48 atoms, 1 k-point): 27 s on 16 vCPUs (Intel Xeon).", "Our DFT code, HSE06 single point with band edges for the step to the valence-band top (8 atoms, 125 k-points): 24 s on 16 vCPUs (Intel Xeon).", "Its runs, timed or not, include those on the perfect crystal, and the semilocal search for the defect's structures."]}}